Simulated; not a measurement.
{"formula": "YTl3", "space_group": "Pm-3m", "property": "dilute substitutional solute", "of": {"solute": "Au"}, "method": {"name": "r²SCAN supercell, relaxed in a fixed cell and corrected for its strain", "program": "dft", "known_error": "In pure non-magnetic metals, plain r²SCAN missed 22 measured heats of solution by 0.13 eV on average and up to 0.5, 32 changes of volume by 0.6 Å³ and up to 3.8, with transition metals' the worst, and 18 bindings with a vacancy by 0.07 eV and up to 0.2, and all three heats at saturation were 0.3 to 0.7 eV too high; no compound was checked."}, "notes": ["One atom of Au took the place of one of Tl or Y in a supercell of 48 atoms that repeats every 11.6 Å, and the atoms were relaxed in the fixed cell. Each of two unlike sites was calculated.", "The values leave out spin–orbit coupling."], "caution": "The crystal's structure or ground state is in some doubt; see the notes after the results.", "structure": {"cell": {"a": 4.732}, "sites": [["Y", "1a", 0, 0, 0], ["Tl", "3c", 0, 0.5, 0.5]], "relaxed_in": "r²SCAN", "starting_structure": "a measured one from the Crystallography Open Database"}, "values": {"replaces": "Tl", "heat_of_solution_from_its_element_eV": -0.32, "chemical_potential_of_the_replaced_atom_for_that_heat_from_its_element_eV": -0.07, "heat_of_solution_at_saturation_eV": 0.6, "change_of_volume_Å3_per_solute_atom": -10.4, "strongest_binding_with_a_neighbouring_vacancy_that_is_not_rare_at_that_chemical_potential_eV": 0.01, "that_vacancy_is_of": "Tl"}, "ground_state": {"method": "r²SCAN", "program": "dft", "energy_above_hull_meV_per_atom": 0, "magnetic_order": "none"}, "notes_on_the_results": {"notes": ["Its heat of solution on Tl is −0.32 eV, counted from fcc Au (space group Fm-3m), so dissolving it gives off heat. That is for the growth of the host that favours the solute most, with a chemical potential, counted from the element at 0 K, of −0.07 eV for Tl, in equilibrium with solid Y₃Tl₅ from the Materials Project. The heat would be 1.10 eV on Y, in the growth that favours each. So those differences needn't be site preferences. The Au prefers the site of Tl to that of Y by 1.63 eV where the host is grown poorest in Tl, and the site of Tl to that of Y by 1.35 eV where it is poorest in Y. At saturation the heat on Tl is 0.60 eV, with chemical potentials, counted from the elements at 0 K, of −0.85 eV for Au and 0.00 eV for Tl, in equilibrium with elemental Tl and solid Y₂Au₂Tl (structure by analogy). That heat depends on how stable solid Y₂Au₂Tl really is, for which only a predicted structure was used. The higher the heat at saturation, the less dissolves.", "With the Au on Tl, relaxing moves the nearest atoms: 4 Y by 0.03 Å inwards; 8 Tl by 0.09 Å inwards. The Au stays on the site, and as nearest neighbours has 8 Tl at 3.26 Å and 4 Y at 3.32 Å. By the cell's stress and the host's bulk modulus, each atom of Au would shrink the crystal by 10.4 Å³, or 39% of a mean atom's volume. This state has no moments, and no run started with one on the solute.", "On Y the Au would change the volume by +13.8 Å³, ends 1.54 Å off the site, and has 4 Tl at 2.78 Å and 1 Y at 3.15 Å.", "Its binding energy with a vacancy of Tl at 3.35 Å is 0.01 eV, which is too little to tell from none. There the Au, which is on Tl, moves 0.13 Å towards the empty site. With other neighbours it is 0.06 eV for Y at 3.35 Å. Each is counted from the solute and the vacancy in cells of their own, with every cell corrected for its strain. A lone vacancy takes 0.52 eV on Tl and 1.08 eV on Y, in the growth for which the heat of solution is given. A kind that takes over 0.3 eV more than the cheapest is rare, and its binding doesn't count.", "No site between the atoms was calculated. Each cell was relaxed again after the Au, or a lone vacancy's neighbour, had been pushed 0.3 Å off its place, so that no symmetry could hold it. That lowered the cell's energy by 0.09 eV for the lone Au on Y, and the results above are for that form. A lower form may still have been missed. Zero-point motion and the entropy of vibrations are left out.", "The remaining notes are on the crystal's structure and ground state.", "Learned potentials relaxed some other structures of this formula and put them higher, and DFT didn't calculate them, so one may still be lower.", "Spin–orbit coupling takes the ground state's density of states at the Fermi level from 0.49 to 0.60 per eV per atom."]}, "run_times": {"this_property": ["Choice of a supercell: 2 s on 16 vCPUs (AMD EPYC).", "r²SCAN single point, 3 runs (4 atoms, 1,500 k-points): 27 to 29 s each on 4 vCPUs (Intel Xeon), summing to 84 s.", "r²SCAN single point, 7 runs (5×5×5 k-mesh): from 1.7 min (48 atoms) to 7.9 min (47 atoms) on 16 vCPUs (Intel Xeon), summing to 34 min.", "r²SCAN relaxation in a fixed cell, 19 runs (18 k-points): from 27 s (48 atoms, 3 steps) to 3.6 min (48 atoms, 9 steps) on 16 vCPUs, summing to 22 min.", "Together these used 15 vCPU-hours.", "Its runs, timed or not, include those on the perfect crystal, but not any shared ones behind its elements' energies and its competing phases."]}}